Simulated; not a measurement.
{"material": "ScAg", "structure_type": "space group Pm-3m", "space_group": "Pm-3m (221)", "method": "Plane-wave PAW DFT, on a perfect, fully ordered crystal. r²SCAN, PBEsol and RPBE each relaxed it at 0 K within its space group, and searched its primitive cell for a lower electronic or magnetic state. Each keeps its own lattice. The main method is r²SCAN, whose lattice and moments any further method takes, with no such search. Spin–orbit coupling is left out unless it's named. Each film or square line is a flawless single crystal at 295 K, with the bulk's bands, and with walls that are assumed to scatter every electron diffusely. Grain boundaries, liners, surface states and confinement are left out, so the narrowest widths only show that model's limit. It's solved in the relaxation-time approximation, in which each state takes the transport time of the nearest patch of the Fermi surface in the bulk's full Boltzmann solution for scattering by phonons. A mean is over 192 evenly spread orientations, as for long grains in series.", "lab_check": "This model passed its lab check on elemental metals' films. With diffuse faces the main method differed from 16 measured rises in resistivity of thin single-crystal films, of 6 elemental metals and nearly all from one laboratory, by 39% on average (12 too low), where our limit for passing is 50%, and gave about half of the one magnet's. It differed from 12 less certain values by a factor of 1.5 on average. An earlier study of this model missed a stricter limit on more films. Lines are unchecked. No compound has a firm check.", "conventional_cell_by_method": {"r²SCAN": {"a_A": 3.4156}, "PBEsol": {"a_A": 3.3826}, "RPBE": {"a_A": 3.4789}}, "primitive_cell_in_r²SCAN": {"vectors_A": [[3.4156, 0.0, 0.0], [0.0, 3.4156, 0.0], [0.0, 0.0, 3.4156]], "fractional_sites": [["Sc", 0.0, 0.0, 0.0], ["Ag", 0.5, 0.5, 0.5]]}, "largest_difference_from_a_fuller_solution_on_the_Cartesian_axes_at_5_to_20_nm_percent": {"r²SCAN": 0.9, "PBEsol": 1.0, "RPBE": 0.9, "r²SCAN with spin–orbit coupling": 0.9}, "widths_nm": [2, 3, 4, 5, 7, 10, 15, 20, 30, 50], "mean_resistivity_uohm_cm": {"r²SCAN": {"bulk": 19.2, "film": [44.6, 36.3, 32.0, 29.3, 26.2, 23.9, 22.2, 21.4, 20.6, 20.0], "line": [71.3, 53.5, 44.6, 39.2, 33.1, 28.6, 25.2, 23.6, 22.0, 20.8]}, "PBEsol": {"bulk": 21.1, "film": [46.7, 38.4, 34.0, 31.4, 28.3, 26.0, 24.2, 23.4, 22.6, 22.0], "line": [73.8, 55.8, 46.8, 41.4, 35.3, 30.7, 27.3, 25.6, 24.0, 22.8]}, "RPBE": {"bulk": 18.4, "film": [45.6, 36.9, 32.3, 29.5, 26.2, 23.7, 21.8, 20.8, 20.0, 19.3], "line": [74.8, 55.8, 46.2, 40.4, 33.8, 28.8, 25.1, 23.3, 21.5, 20.2]}, "r²SCAN with spin–orbit coupling": {"bulk": 20.2, "film": [45.8, 37.4, 33.0, 30.4, 27.3, 25.0, 23.2, 22.4, 21.6, 21.0], "line": [72.5, 54.7, 45.7, 40.3, 34.2, 29.6, 26.2, 24.6, 23.0, 21.8]}}, "least_and_most_of_the_orientations_tried_in_r²SCAN_uohm_cm": {"film": {"5 nm": [24.4, 34.6], "10 nm": [21.8, 26.3], "20 nm": [20.4, 22.4]}, "line": {"5 nm": [29.5, 43.8], "10 nm": [24.3, 30.5], "20 nm": [21.7, 24.4]}}, "by_top_face_in_r²SCAN_uohm_cm": {"(001), with the current along [100]": {"film": {"5 nm": 24.4, "10 nm": 21.8, "20 nm": 20.4}, "line": {"5 nm": 29.7, "10 nm": 24.4, "20 nm": 21.7}}, "(001), with the current at right angles to [100]": {"film": {"5 nm": 24.4, "10 nm": 21.8, "20 nm": 20.4}, "line": {"5 nm": 29.7, "10 nm": 24.4, "20 nm": 21.7}}, "(110), with the current along [001]": {"film": {"5 nm": 24.7, "10 nm": 21.9, "20 nm": 20.5}, "line": {"5 nm": 29.5, "10 nm": 24.3, "20 nm": 21.7}}, "(110), with the current at right angles to [001]": {"film": {"5 nm": 34.6, "10 nm": 26.3, "20 nm": 22.4}, "line": {"5 nm": 40.0, "10 nm": 28.9, "20 nm": 23.7}}, "(111), with the current along [10-1]": {"film": {"5 nm": 31.9, "10 nm": 25.1, "20 nm": 21.9}, "line": {"5 nm": 40.5, "10 nm": 29.3, "20 nm": 23.9}}, "(111), with the current at right angles to [10-1]": {"film": {"5 nm": 31.9, "10 nm": 25.1, "20 nm": 21.9}, "line": {"5 nm": 40.3, "10 nm": 29.0, "20 nm": 23.8}}}, "mean_resistivity_of_a_10_nm_line": {"range_across_methods_as_percent_of_their_mean": 7.2, "over_copper's_in_the_same_functional": {"r²SCAN": 3.52, "PBEsol": 3.83, "RPBE": 3.32, "r²SCAN with spin–orbit coupling": 3.65}}, "mean_resistivity_of_a_5_nm_line": {"range_across_methods_as_percent_of_their_mean": 5.5, "over_copper's_in_the_same_functional": {"r²SCAN": 2.7, "PBEsol": 2.89, "RPBE": 2.62, "r²SCAN with spin–orbit coupling": 2.78}}, "run_times": ["r²SCAN relaxation of the crystal, with a search for lower electronic states, in the DFT code (2 atoms): 27 s on 32 vCPUs (AMD EPYC 9755).", "PBEsol relaxation of the crystal, with a search for lower electronic states, in the DFT code (2 atoms): 26 s on 32 vCPUs (AMD EPYC 9755).", "RPBE relaxation of the crystal, with a search for lower electronic states, in the DFT code (2 atoms): 25 s on 32 vCPUs (AMD EPYC 9755).", "r²SCAN phonons and phonon-limited resistivity, in the DFT code (2 atoms): 39 s on one H100.", "PBEsol phonons and phonon-limited resistivity, in the DFT code (2 atoms): 27 s on one H100.", "RPBE phonons and phonon-limited resistivity, in the DFT code (2 atoms): 25 s on one H100.", "r²SCAN with spin–orbit coupling phonons and phonon-limited resistivity, in the DFT code (2 atoms): 49 s on one H100."]}